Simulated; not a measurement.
{"series": "HfO2 with 2 uncompensated anion vacancies, in a cell of 32 formula units, as a (001) film", "what_changes": "the strain", "about": "These values are gathered from the members' own records, and the series may have further members that aren't given here. A pair of members is compared in the methods that have both. The methods disagree on it if two put it in opposite orders, each by more than any stated margin, and it's otherwise too close to tell if one is within that margin. Signs are counted likewise. A percentage is null where the mean size is within the margin. Agreement between methods doesn't show that they're right.", "quantities": [{"quantity": "the monoclinic (P2₁/c) phase's energy over that of the polar phase in the film's named orientation, in meV per formula unit", "methods_and_checks": ["DFT, from structures that the learned potential PET-MAD proposed. Each semilocal functional has its own relaxations, and any other method is a single point on those of r²SCAN+rVV10. A film is a bulk cell, strained from its own composition's stress-free polar phase. This phase takes its lowest orientation on that plane in r²SCAN+rVV10, while the polar one that it's set against isn't turned. The other methods mostly keep that orientation, which needn't be their lowest. The nearest checks against measurements follow, for r²SCAN+rVV10. The tetragonal phase's energy over the monoclinic's at 0 K, against the heats of that change in hot HfO2 and ZrO2: 28% too high on 2 values (mark 30%); the change is 98% off. This missed our marks. Whether the dopants with which one lab found a high remanent polarisation (Y, La, Sr, Ba, Nd, Sm and Er) favour polar over monoclinic HfO2, at 6.25%, more than those with a low one (Al, Ga, In, Mg, Co and Ni): 42 of 42 pairs go the right way. This met our marks. The order within either group wasn't tested. Which way HfO2's phases move with more Y, Sr, Ba, Mg or Ce, against experiment: 5 of 6 go the right way. This met our marks. The wrong one is Mg's."], "members": [{"member": "-2%", "r²SCAN+rVV10": -28.8, "r²SCAN": -45.0, "PBEsol": -43.6, "LDA": -34.1, "HSE06": -49.1}, {"member": "0%", "r²SCAN+rVV10": -30.2, "r²SCAN": -44.9, "PBEsol": -45.7, "LDA": -37.1, "HSE06": -49.7}, {"member": "2%", "r²SCAN+rVV10": -66.5, "r²SCAN": -84.9, "PBEsol": -81.6, "LDA": -72.3, "HSE06": -85.3}], "agreement": {"margin": 2.0, "all methods": {"on_each_member's_sign": {"agree": 3, "disagree": 0}, "on_each_pair's_order": {"agree": 2, "disagree": 0, "too_close_to_tell": 1}}, "r²SCAN against r²SCAN+rVV10": {"on_each_member's_sign": {"agree": 3, "disagree": 0}, "on_each_pair's_order": {"agree": 2, "disagree": 0, "too_close_to_tell": 1}, "mean_difference": -16.4, "mean_absolute_difference_as_percent_of_the_mean_size": 39.3, "mean_absolute_difference_in_changes_between_members_as_percent_of_their_mean_size": 9.8}, "PBEsol against r²SCAN+rVV10": {"on_each_member's_sign": {"agree": 3, "disagree": 0}, "on_each_pair's_order": {"agree": 2, "disagree": 0, "too_close_to_tell": 1}, "mean_difference": -15.1, "mean_absolute_difference_as_percent_of_the_mean_size": 36.2, "mean_absolute_difference_in_changes_between_members_as_percent_of_their_mean_size": 1.9}, "LDA against r²SCAN+rVV10": {"on_each_member's_sign": {"agree": 3, "disagree": 0}, "on_each_pair's_order": {"agree": 2, "disagree": 0, "too_close_to_tell": 1}, "mean_difference": -6.0, "mean_absolute_difference_as_percent_of_the_mean_size": 14.3, "mean_absolute_difference_in_changes_between_members_as_percent_of_their_mean_size": 4.2}, "HSE06 against r²SCAN+rVV10": {"on_each_member's_sign": {"agree": 3, "disagree": 0}, "on_each_pair's_order": {"agree": 2, "disagree": 0, "too_close_to_tell": 1}, "mean_difference": -19.5, "mean_absolute_difference_as_percent_of_the_mean_size": 46.7, "mean_absolute_difference_in_changes_between_members_as_percent_of_their_mean_size": 4.0}}}, {"quantity": "the tetragonal (P4₂/nmc) phase's energy over that of the polar phase in the film's named orientation, in meV per formula unit", "methods_and_checks": ["DFT, from structures that the learned potential PET-MAD proposed. Each semilocal functional has its own relaxations, and any other method is a single point on those of r²SCAN+rVV10. A film is a bulk cell, strained from its own composition's stress-free polar phase. This phase takes its lowest orientation on that plane in r²SCAN+rVV10, while the polar one that it's set against isn't turned. The other methods mostly keep that orientation, which needn't be their lowest. The nearest checks against measurements follow, for r²SCAN+rVV10. The tetragonal phase's energy over the monoclinic's at 0 K, against the heats of that change in hot HfO2 and ZrO2: 28% too high on 2 values (mark 30%); the change is 98% off. This missed our marks. Whether the dopants with which one lab found a high remanent polarisation (Y, La, Sr, Ba, Nd, Sm and Er) favour polar over monoclinic HfO2, at 6.25%, more than those with a low one (Al, Ga, In, Mg, Co and Ni): 42 of 42 pairs go the right way. This met our marks. The order within either group wasn't tested. Which way HfO2's phases move with more Y, Sr, Ba, Mg or Ce, against experiment: 5 of 6 go the right way. This met our marks. The wrong one is Mg's."], "members": [{"member": "-2%", "note": "Its own record lists a doubt. Of the Hf and Zr that could have eight bonds in the tetragonal cell, fewer keep them in r²SCAN (33%) than in r²SCAN+rVV10 (100%). So that cell has distorted there, and part of the difference between the functionals is one of structure.", "r²SCAN+rVV10": 66.4, "PBEsol": 61.8, "LDA": 53.7, "HSE06": 53.4}, {"member": "0%", "note": "Its own record lists a doubt. Of the Hf and Zr that could have eight bonds in the tetragonal cell, fewer keep them in r²SCAN (0%) and PBEsol (0%) than in r²SCAN+rVV10 (100%). So that cell has distorted there, and part of the difference between the functionals is one of structure.", "r²SCAN+rVV10": 78.4, "PBEsol": 62.2, "LDA": 71.1, "HSE06": 73.1}, {"member": "2%", "note": "No value, as the tetragonal phase relaxed to a structure nearer to the monoclinic phase."}]}, {"quantity": "the best-oriented polar phase's energy over that of the polar phase in the film's named orientation, in meV per formula unit", "methods_and_checks": ["DFT, from structures that the learned potential PET-MAD proposed. Each semilocal functional has its own relaxations, and any other method is a single point on those of r²SCAN+rVV10. A film is a bulk cell, strained from its own composition's stress-free polar phase. This phase takes its lowest orientation on that plane in r²SCAN+rVV10, while the polar one that it's set against isn't turned. The other methods mostly keep that orientation, which needn't be their lowest. The nearest checks against measurements follow, for r²SCAN+rVV10. The tetragonal phase's energy over the monoclinic's at 0 K, against the heats of that change in hot HfO2 and ZrO2: 28% too high on 2 values (mark 30%); the change is 98% off. This missed our marks. Whether the dopants with which one lab found a high remanent polarisation (Y, La, Sr, Ba, Nd, Sm and Er) favour polar over monoclinic HfO2, at 6.25%, more than those with a low one (Al, Ga, In, Mg, Co and Ni): 42 of 42 pairs go the right way. This met our marks. The order within either group wasn't tested. Which way HfO2's phases move with more Y, Sr, Ba, Mg or Ce, against experiment: 5 of 6 go the right way. This met our marks. The wrong one is Mg's."], "members": [{"member": "-2%", "r²SCAN+rVV10": -20.1, "r²SCAN": -19.8, "PBEsol": -19.3, "LDA": -19.9, "HSE06": -31.6}, {"member": "0%", "r²SCAN+rVV10": 0.0, "r²SCAN": 0.0, "PBEsol": 0.0, "LDA": 0.0, "HSE06": 0.0}, {"member": "2%", "r²SCAN+rVV10": -8.6, "r²SCAN": -9.3, "PBEsol": -7.5, "LDA": -6.3, "HSE06": -7.5}], "agreement": {"margin": 2.0, "all methods": {"on_each_member's_sign": {"agree": 2, "disagree": 0, "too_close_to_tell": 1}, "on_each_pair's_order": {"agree": 3, "disagree": 0}}, "r²SCAN against r²SCAN+rVV10": {"on_each_member's_sign": {"agree": 2, "disagree": 0, "too_close_to_tell": 1}, "on_each_pair's_order": {"agree": 3, "disagree": 0}, "mean_difference": -0.133, "mean_absolute_difference_as_percent_of_the_mean_size": 3.5, "mean_absolute_difference_in_changes_between_members_as_percent_of_their_mean_size": 5.0}, "PBEsol against r²SCAN+rVV10": {"on_each_member's_sign": {"agree": 2, "disagree": 0, "too_close_to_tell": 1}, "on_each_pair's_order": {"agree": 3, "disagree": 0}, "mean_difference": 0.633, "mean_absolute_difference_as_percent_of_the_mean_size": 6.6, "mean_absolute_difference_in_changes_between_members_as_percent_of_their_mean_size": 5.5}, "LDA against r²SCAN+rVV10": {"on_each_member's_sign": {"agree": 2, "disagree": 0, "too_close_to_tell": 1}, "on_each_pair's_order": {"agree": 3, "disagree": 0}, "mean_difference": 0.833, "mean_absolute_difference_as_percent_of_the_mean_size": 8.7, "mean_absolute_difference_in_changes_between_members_as_percent_of_their_mean_size": 11.4}, "HSE06 against r²SCAN+rVV10": {"on_each_member's_sign": {"agree": 2, "disagree": 0, "too_close_to_tell": 1}, "on_each_pair's_order": {"agree": 3, "disagree": 0}, "mean_difference": -3.47, "mean_absolute_difference_as_percent_of_the_mean_size": 43.9, "mean_absolute_difference_in_changes_between_members_as_percent_of_their_mean_size": 62.7}}}, {"quantity": "the polar phase's gap, in eV", "methods_and_checks": ["DFT, from structures that the learned potential PET-MAD proposed. Each semilocal functional has its own relaxations, and any other method is a single point on those of r²SCAN+rVV10. A film is a bulk cell, strained from its own composition's stress-free polar phase. The gap counts a defect's level. The nearest checks against measurements follow. The HSE06 gap, against a film of Hf0.5Zr0.5O2: 6% too high on 1 value (mark 10%). This met our marks."], "members": [{"member": "-2%", "r²SCAN+rVV10": 1.66, "r²SCAN": 1.64, "PBEsol": 1.35, "LDA": 1.33, "HSE06": 2.25}, {"member": "0%", "r²SCAN+rVV10": 1.59, "r²SCAN": 1.58, "PBEsol": 1.3, "LDA": 1.28, "HSE06": 2.17}, {"member": "2%", "r²SCAN+rVV10": 1.52, "r²SCAN": 1.52, "PBEsol": 1.24, "LDA": 1.21, "HSE06": 2.09}], "agreement": {"margin": 0.03, "all methods": {"on_each_member's_sign": {"agree": 3, "disagree": 0}, "on_each_pair's_order": {"agree": 3, "disagree": 0}}, "r²SCAN against r²SCAN+rVV10": {"on_each_member's_sign": {"agree": 3, "disagree": 0}, "on_each_pair's_order": {"agree": 3, "disagree": 0}, "mean_difference": -0.01, "mean_absolute_difference_as_percent_of_the_mean_size": 0.6, "mean_absolute_difference_in_changes_between_members_as_percent_of_their_mean_size": 14.3}, "PBEsol against r²SCAN+rVV10": {"on_each_member's_sign": {"agree": 3, "disagree": 0}, "on_each_pair's_order": {"agree": 3, "disagree": 0}, "mean_difference": -0.293, "mean_absolute_difference_as_percent_of_the_mean_size": 18.4, "mean_absolute_difference_in_changes_between_members_as_percent_of_their_mean_size": 21.4}, "LDA against r²SCAN+rVV10": {"on_each_member's_sign": {"agree": 3, "disagree": 0}, "on_each_pair's_order": {"agree": 3, "disagree": 0}, "mean_difference": -0.317, "mean_absolute_difference_as_percent_of_the_mean_size": 19.9, "mean_absolute_difference_in_changes_between_members_as_percent_of_their_mean_size": 14.3}, "HSE06 against r²SCAN+rVV10": {"on_each_member's_sign": {"agree": 3, "disagree": 0}, "on_each_pair's_order": {"agree": 3, "disagree": 0}, "mean_difference": 0.58, "mean_absolute_difference_as_percent_of_the_mean_size": 36.5, "mean_absolute_difference_in_changes_between_members_as_percent_of_their_mean_size": 14.3}}}, {"quantity": "the barrier to uniform reversal by the tetragonal structure, in meV per formula unit", "methods_and_checks": ["DFT, from structures that the learned potential PET-MAD proposed. Each semilocal functional has its own relaxations, and any other method is a single point on those of r²SCAN+rVV10. A film is a bulk cell, strained from its own composition's stress-free polar phase. A barrier is its top over the starting state, so it leaves out the larger climb from any lower structure on the way. Barriers have no measured values. The nearest checks against measurements follow, for r²SCAN+rVV10. The steepest slope of a uniform reversal's energy against its polarisation, on the route where it's least, against the coercive fields along c of (111) HfO2 films with Ce, Y or Zr: 7.7 times as large on 5 values (mark 50%). This missed our marks. Films switch by nuclei and moving walls."], "members": [{"member": "-2%", "r²SCAN+rVV10": 82.1, "r²SCAN": 80.9, "PBEsol": 76.2, "LDA": 73.8, "HSE06": 73.6}, {"member": "0%", "note": "Its own record lists a doubt. In r²SCAN the band by the tetragonal structure settled on another way than in r²SCAN+rVV10, so its top (79.1 meV per formula unit) isn't counted as this route's barrier.", "r²SCAN+rVV10": 82.9, "PBEsol": 78.8, "LDA": 79.4, "HSE06": 76.5}, {"member": "2%", "note": "No value, for a reason that its own record gives."}], "agreement": {"margin": 2.0, "all methods": {"on_each_member's_sign": {"agree": 2, "disagree": 0}, "on_each_pair's_order": {"agree": 0, "disagree": 0, "too_close_to_tell": 1}}, "PBEsol against r²SCAN+rVV10": {"on_each_member's_sign": {"agree": 2, "disagree": 0}, "on_each_pair's_order": {"agree": 0, "disagree": 0, "too_close_to_tell": 1}, "mean_difference": -5.0, "mean_absolute_difference_as_percent_of_the_mean_size": 6.1, "mean_absolute_difference_in_changes_between_members_as_percent_of_their_mean_size": null}, "LDA against r²SCAN+rVV10": {"on_each_member's_sign": {"agree": 2, "disagree": 0}, "on_each_pair's_order": {"agree": 0, "disagree": 0, "too_close_to_tell": 1}, "mean_difference": -5.9, "mean_absolute_difference_as_percent_of_the_mean_size": 7.2, "mean_absolute_difference_in_changes_between_members_as_percent_of_their_mean_size": null}, "HSE06 against r²SCAN+rVV10": {"on_each_member's_sign": {"agree": 2, "disagree": 0}, "on_each_pair's_order": {"agree": 0, "disagree": 0, "too_close_to_tell": 1}, "mean_difference": -7.45, "mean_absolute_difference_as_percent_of_the_mean_size": 9.0, "mean_absolute_difference_in_changes_between_members_as_percent_of_their_mean_size": null}}}, {"quantity": "the barrier to uniform reversal across the cation planes, in meV per formula unit", "methods_and_checks": ["DFT, from structures that the learned potential PET-MAD proposed. Each semilocal functional has its own relaxations, and any other method is a single point on those of r²SCAN+rVV10. A film is a bulk cell, strained from its own composition's stress-free polar phase. A barrier is its top over the starting state, so it leaves out the larger climb from any lower structure on the way. Barriers have no measured values. The nearest checks against measurements follow, for r²SCAN+rVV10. The steepest slope of a uniform reversal's energy against its polarisation, on the route where it's least, against the coercive fields along c of (111) HfO2 films with Ce, Y or Zr: 7.7 times as large on 5 values (mark 50%). This missed our marks. Films switch by nuclei and moving walls."], "members": [{"member": "-2%", "r²SCAN+rVV10": 135.2, "r²SCAN": 148.2, "PBEsol": 133.2, "LDA": 129.1, "HSE06": 157.8}, {"member": "0%", "r²SCAN+rVV10": 148.1, "r²SCAN": 164.8, "PBEsol": 148.5, "LDA": 139.6, "HSE06": 183.2}, {"member": "2%", "r²SCAN+rVV10": 140.8, "r²SCAN": 163.1, "PBEsol": 140.2, "LDA": 122.9, "HSE06": 182.5}], "agreement": {"margin": 2.0, "all methods": {"on_each_member's_sign": {"agree": 3, "disagree": 0}, "on_each_pair's_order": {"agree": 1, "disagree": 1, "too_close_to_tell": 1}}, "r²SCAN against r²SCAN+rVV10": {"on_each_member's_sign": {"agree": 3, "disagree": 0}, "on_each_pair's_order": {"agree": 2, "disagree": 0, "too_close_to_tell": 1}, "mean_difference": 17.3, "mean_absolute_difference_as_percent_of_the_mean_size": 12.3, "mean_absolute_difference_in_changes_between_members_as_percent_of_their_mean_size": 72.1}, "PBEsol against r²SCAN+rVV10": {"on_each_member's_sign": {"agree": 3, "disagree": 0}, "on_each_pair's_order": {"agree": 3, "disagree": 0}, "mean_difference": -0.733, "mean_absolute_difference_as_percent_of_the_mean_size": 0.7, "mean_absolute_difference_in_changes_between_members_as_percent_of_their_mean_size": 18.6}, "LDA against r²SCAN+rVV10": {"on_each_member's_sign": {"agree": 3, "disagree": 0}, "on_each_pair's_order": {"agree": 2, "disagree": 1}, "mean_difference": -10.8, "mean_absolute_difference_as_percent_of_the_mean_size": 7.7, "mean_absolute_difference_in_changes_between_members_as_percent_of_their_mean_size": 91.5}, "HSE06 against r²SCAN+rVV10": {"on_each_member's_sign": {"agree": 3, "disagree": 0}, "on_each_pair's_order": {"agree": 2, "disagree": 0, "too_close_to_tell": 1}, "mean_difference": 33.1, "mean_absolute_difference_as_percent_of_the_mean_size": 23.4, "mean_absolute_difference_in_changes_between_members_as_percent_of_their_mean_size": 148.1}}}, {"quantity": "the barrier on the lowest free path found, in meV per formula unit", "methods_and_checks": ["DFT, from structures that the learned potential PET-MAD proposed. Each semilocal functional has its own relaxations, and any other method is a single point on those of r²SCAN+rVV10. A film is a bulk cell, strained from its own composition's stress-free polar phase. A barrier is its top over the starting state, so it leaves out the larger climb from any lower structure on the way. On a free path the rows of atoms needn't reverse in step, so its barrier depends on the cell's size. The main method is r²SCAN+rVV10. The other methods have only the saddle that is highest in the main one. Barriers have no measured values. The nearest checks against measurements follow, for r²SCAN+rVV10. The steepest slope of a uniform reversal's energy against its polarisation, on the route where it's least, against the coercive fields along c of (111) HfO2 films with Ce, Y or Zr: 7.7 times as large on 5 values (mark 50%). This missed our marks. Films switch by nuclei and moving walls."], "members": [{"member": "-2%", "r²SCAN+rVV10": 33.8, "r²SCAN": 34.7, "PBEsol": 32.3, "LDA": 33.7, "HSE06": 36.8}, {"member": "0%", "r²SCAN+rVV10": 39.6, "r²SCAN": 40.4, "PBEsol": 36.5, "LDA": 38.1, "HSE06": 43.2}, {"member": "2%", "note": "Its rows are in step at its top. Its own record lists a doubt. In PET-MAD the free path passes through a structure 84 meV per formula unit below both polar states. The barrier that is given counts from the start, and the climb out of that structure is larger. The free path's top lies at 0.51 eV a cell in PET-MAD and 1.11 in r²SCAN+rVV10, where an atom has moved 0.19 Å from the path. So the search is a poor guide here, and it wasn't tested that this saddle still joins the two states.", "r²SCAN+rVV10": 34.7, "r²SCAN": 26.8, "PBEsol": 30.3, "LDA": 39.4, "HSE06": 24.7}], "agreement": {"margin": 2.0, "all methods": {"on_each_member's_sign": {"agree": 3, "disagree": 0}, "on_each_pair's_order": {"agree": 1, "disagree": 1, "too_close_to_tell": 1}}, "r²SCAN against r²SCAN+rVV10": {"on_each_member's_sign": {"agree": 3, "disagree": 0}, "on_each_pair's_order": {"agree": 2, "disagree": 0, "too_close_to_tell": 1}, "mean_difference": -2.07, "mean_absolute_difference_as_percent_of_the_mean_size": 8.9, "mean_absolute_difference_in_changes_between_members_as_percent_of_their_mean_size": 151.7}, "PBEsol against r²SCAN+rVV10": {"on_each_member's_sign": {"agree": 3, "disagree": 0}, "on_each_pair's_order": {"agree": 2, "disagree": 0, "too_close_to_tell": 1}, "mean_difference": -3.0, "mean_absolute_difference_as_percent_of_the_mean_size": 8.3, "mean_absolute_difference_in_changes_between_members_as_percent_of_their_mean_size": 50.0}, "LDA against r²SCAN+rVV10": {"on_each_member's_sign": {"agree": 3, "disagree": 0}, "on_each_pair's_order": {"agree": 1, "disagree": 0, "too_close_to_tell": 2}, "mean_difference": 1.03, "mean_absolute_difference_as_percent_of_the_mean_size": 5.8, "mean_absolute_difference_in_changes_between_members_as_percent_of_their_mean_size": 106.9}, "HSE06 against r²SCAN+rVV10": {"on_each_member's_sign": {"agree": 3, "disagree": 0}, "on_each_pair's_order": {"agree": 2, "disagree": 0, "too_close_to_tell": 1}, "mean_difference": -1.13, "mean_absolute_difference_as_percent_of_the_mean_size": 15.4, "mean_absolute_difference_in_changes_between_members_as_percent_of_their_mean_size": 234.5}}}, {"quantity": "the polarisation that reverses by the tetragonal structure, in μC/cm²", "methods_and_checks": ["DFT, from structures that the learned potential PET-MAD proposed. Each semilocal functional has its own relaxations, and any other method is a single point on those of r²SCAN+rVV10. A film is a bulk cell, strained from its own composition's stress-free polar phase. The nearest checks against measurements follow, for r²SCAN+rVV10. The polarisation by the tetragonal route, against spontaneous ones inferred from Y-doped HfO2 films: 12% off on 3 values (mark 20%). This met our marks. That polarisation, against √3 times the remanent one of (111) HfO2 films with Ce, Y or Zr: 2.1 times as large on 5 values (mark 20%); the changes are 46% off; 2 of 2 go the right way. This missed our marks. A remanent value counts only the part of a film that is polar and switches."], "members": [{"member": "-2%", "r²SCAN+rVV10": 60.9, "r²SCAN": 59.3, "PBEsol": 61.2, "LDA": 63.2}, {"member": "0%", "r²SCAN+rVV10": 55.2, "r²SCAN": 53.2, "PBEsol": 55.8, "LDA": 58.3}, {"member": "2%", "r²SCAN+rVV10": 48.8, "r²SCAN": 45.8, "PBEsol": 49.4, "LDA": 53.1}], "agreement": {"margin": 0.3, "all methods": {"on_each_member's_sign": {"agree": 3, "disagree": 0}, "on_each_pair's_order": {"agree": 3, "disagree": 0}}, "r²SCAN against r²SCAN+rVV10": {"on_each_member's_sign": {"agree": 3, "disagree": 0}, "on_each_pair's_order": {"agree": 3, "disagree": 0}, "mean_difference": -2.2, "mean_absolute_difference_as_percent_of_the_mean_size": 4.0, "mean_absolute_difference_in_changes_between_members_as_percent_of_their_mean_size": 11.6}, "PBEsol against r²SCAN+rVV10": {"on_each_member's_sign": {"agree": 3, "disagree": 0}, "on_each_pair's_order": {"agree": 3, "disagree": 0}, "mean_difference": 0.5, "mean_absolute_difference_as_percent_of_the_mean_size": 0.9, "mean_absolute_difference_in_changes_between_members_as_percent_of_their_mean_size": 2.5}, "LDA against r²SCAN+rVV10": {"on_each_member's_sign": {"agree": 3, "disagree": 0}, "on_each_pair's_order": {"agree": 3, "disagree": 0}, "mean_difference": 3.23, "mean_absolute_difference_as_percent_of_the_mean_size": 5.9, "mean_absolute_difference_in_changes_between_members_as_percent_of_their_mean_size": 16.5}}}, {"quantity": "the polarisation that reverses across the cation planes, in μC/cm²", "methods_and_checks": ["DFT, from structures that the learned potential PET-MAD proposed. Each semilocal functional has its own relaxations, and any other method is a single point on those of r²SCAN+rVV10. A film is a bulk cell, strained from its own composition's stress-free polar phase. The nearest checks against measurements follow, for r²SCAN+rVV10. The polarisation by the tetragonal route, against spontaneous ones inferred from Y-doped HfO2 films: 12% off on 3 values (mark 20%). This met our marks. That polarisation, against √3 times the remanent one of (111) HfO2 films with Ce, Y or Zr: 2.1 times as large on 5 values (mark 20%); the changes are 46% off; 2 of 2 go the right way. This missed our marks. A remanent value counts only the part of a film that is polar and switches."], "members": [{"member": "-2%", "r²SCAN+rVV10": 66.3, "r²SCAN": 67.2, "PBEsol": 66.0, "LDA": 66.2}, {"member": "0%", "r²SCAN+rVV10": 66.9, "r²SCAN": 68.3, "PBEsol": 66.5, "LDA": 66.0}, {"member": "2%", "r²SCAN+rVV10": 68.6, "r²SCAN": 70.9, "PBEsol": 68.1, "LDA": 66.4}], "agreement": {"margin": 0.3, "all methods": {"on_each_member's_sign": {"agree": 3, "disagree": 0}, "on_each_pair's_order": {"agree": 1, "disagree": 0, "too_close_to_tell": 2}}, "r²SCAN against r²SCAN+rVV10": {"on_each_member's_sign": {"agree": 3, "disagree": 0}, "on_each_pair's_order": {"agree": 3, "disagree": 0}, "mean_difference": 1.53, "mean_absolute_difference_as_percent_of_the_mean_size": 2.3, "mean_absolute_difference_in_changes_between_members_as_percent_of_their_mean_size": 60.9}, "PBEsol against r²SCAN+rVV10": {"on_each_member's_sign": {"agree": 3, "disagree": 0}, "on_each_pair's_order": {"agree": 3, "disagree": 0}, "mean_difference": -0.4, "mean_absolute_difference_as_percent_of_the_mean_size": 0.6, "mean_absolute_difference_in_changes_between_members_as_percent_of_their_mean_size": 8.7}, "LDA against r²SCAN+rVV10": {"on_each_member's_sign": {"agree": 3, "disagree": 0}, "on_each_pair's_order": {"agree": 1, "disagree": 0, "too_close_to_tell": 2}, "mean_difference": -1.07, "mean_absolute_difference_as_percent_of_the_mean_size": 1.6, "mean_absolute_difference_in_changes_between_members_as_percent_of_their_mean_size": 91.3}}}]}